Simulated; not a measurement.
{"formula": "C8H20F6N4O6PRh2", "space_group": "P-1", "property": "Bader charges", "method": {"name": "r²SCAN+rVV10, with Bader's analysis of the density", "program": "our DFT code", "known_error": "In our tests on over 100 crystals, our DFT code's and VASP's mean charges of an element differed by 0.01 e in the median, and by about 0.3 e at most, in perchlorates, where our DFT code's match a calculation with all the electrons."}, "notes": ["Sites are numbered by element in the order of the structure's list, and are given only where an element's atoms differ by 0.05 e or more.", "A Bader charge is not an oxidation state: in a salt it's usually smaller, and in an alloy it also counts how the atoms share the space.", "Our own script averages the atoms' charges, and gives any maximum of the density on a bond between two like atoms of a non-metal or metalloid to those atoms.", "The remaining notes are on the crystal's structure and ground state.", "r²SCAN+rVV10 can choose the wrong magnetic order, or give one to a crystal that really has none."], "caution": "The crystal's structure or ground state is in some doubt; see the notes after the results.", "values": {"mean_charges_e": {"N": -1.25, "H": 0.26, "Rh": 1.17, "C": 0.7, "P": 4.0, "O": -1.18, "F": -0.83}, "charges_of_unlike_sites_e": {"H1": 0.44, "H2": 0.64, "H3": 0.61, "H4": 0.07, "H5": 0.06, "H6": 0.07, "H7": 0.46, "H8": 0.07, "H9": 0.07, "H10": 0.05, "C1": 1.45, "C2": 1.43, "C3": -0.03, "C4": -0.04}, "mean_basin_volumes_Å3": {"N": 14.2, "H": 4.8, "Rh": 13.0, "C": 8.1, "P": 2.1, "O": 15.2, "F": 14.7}}, "structure": {"cell": {"a": 6.549, "b": 7.623, "c": 9.476, "alpha": 91.48, "beta": 92.31, "gamma": 110.44}, "sites": [["N", "2i", 0.1103, 0.6566, 0.7092], ["N", "2i", 0.3119, 0.5843, 0.3856], ["H", "2i", 0.1077, 0.7497, 0.7868], ["H", "2i", 0.1958, 0.045, 0.4169], ["H", "2i", 0.2108, 0.165, 0.2872], ["H", "2i", 0.2463, 0.4722, 0.9502], ["H", "2i", 0.3792, 0.7172, 0.9328], ["H", "2i", 0.3729, 0.153, 0.7176], ["H", "2i", 0.4478, 0.5623, 0.3526], ["H", "2i", 0.4261, 0.9266, 0.2048], ["H", "2i", 0.4394, 0.97, 0.6329], ["H", "2i", 0.5009, 0.5552, 0.8732], ["Rh", "2i", 0.0749, 0.3824, 0.4672], ["C", "2i", 0.231, 0.5563, 0.7413], ["C", "2i", 0.3189, 0.7573, 0.3793], ["C", "2i", 0.3477, 0.5792, 0.883], ["C", "2i", 0.4957, 0.8984, 0.3049], ["P", "1a", 0, 0, 0], ["O", "2i", 0.1715, 0.8111, 0.4334], ["O", "2i", 0.2331, 0.1757, 0.3891], ["O", "2i", 0.2506, 0.4312, 0.6551], ["F", "2i", 0.015, 0.1214, 0.8622], ["F", "2i", 0.1428, 0.1894, 0.0936], ["F", "2i", 0.2218, 0.9662, 0.9616]], "relaxed_in": "r²SCAN+rVV10", "starting_structure": "a measured one from the Crystallography Open Database"}, "ground_state": {"method": "r²SCAN+rVV10", "program": "our DFT code", "energy_above_hull_meV_per_atom": 139, "magnetic_order": "ferromagnetic", "kind_of_order_is_decided_in_this_method": false}, "notes_on_the_results": {"notes": ["The basins leave out 4% of the cell, where the density is under 0.001 electrons per bohr³.", "The remaining notes are on the crystal's structure and ground state.", "The magnetic order is undecided, since the lowest states are too close to rank with confidence.", "Where a spin is spread over several atoms, as here, the gap in r²SCAN+rVV10 was typically about half of HSE06's in our tests."]}, "run_times": {"this_property": ["Our DFT code, r²SCAN+rVV10 single point with Bader charges (47 atoms, 96 k-points, spin-polarised): 1.9 min on 16 vCPUs (AMD EPYC)."]}}